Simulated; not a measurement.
{"formula": "K2ZrTe3O12", "space_group": "R-3m", "property": "band gap", "method": {"name": "HSE06, without phonons or spin–orbit coupling, but for the values that name the coupling", "program": "dft", "known_error": "In our tests on 150 semiconductors to which it gave 1 to 4 eV, HSE06 missed the measured gap by 0.3 eV on average, and was up to about 1 eV too narrow in ionic ones."}, "notes": ["HSE06's band edges were sought on its k-mesh, at points where the ground state's bands lie at or near their edges, and where its own levels pointed to a narrower gap. So a place that symmetry doesn't fix is usually taken from those bands, and is only rough.", "The change that spin–orbit coupling makes to the gap is from HSE06 made self-consistent with it.", "Coordinates of k are in the reciprocal axes of the conventional cell."], "structure": {"cell": {"a": 7.216, "c": 18.129}, "sites": [["K", "6c", 0, 0, 0.3747], ["Zr", "3a", 0, 0, 0], ["Te", "9d", 0.5, 0, 0.5], ["O", "18h", 0.1319, 0.8681, 0.1877], ["O", "18h", 0.1354, 0.8646, 0.9342]], "relaxed_in": "r²SCAN", "starting_structure": "a calculated one from the Alexandria database"}, "values": {"band_gap_eV": 3.57, "gap_type": "indirect", "valence_top_at": "near k = (0.2, 0, 1.4)", "conduction_bottom_at": "Γ", "least_direct_gap_eV": 4.04, "least_direct_gap_at": "Γ", "band_gap_with_spin_orbit_eV": 3.57, "least_direct_gap_with_spin_orbit_eV": 4.04}, "ground_state": {"method": "r²SCAN", "program": "dft", "energy_above_hull_meV_per_atom": 0, "band_gap_eV": 2.53, "band_gap_with_spin_orbit_eV": 2.54, "magnetic_order": "none"}, "run_times": {"this_property": ["HSE06 single point with band energies, 2 runs (18 atoms): 17 s (16 k-points, bands at 1 k-point) and 26 s (50 k-points, bands at 3 k-points) on 16 vCPUs.", "HSE06+SOC single point with band energies (18 atoms, 16 k-points, bands at 1 k-point): 83 s on 16 vCPUs (Intel Xeon).", "Together these used 34 vCPU-minutes."]}}